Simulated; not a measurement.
{"formula": "YbNi3Ga2", "space_group": "P6/mmm", "property": "orbital make-up of the electronic states", "method": {"name": "r²SCAN, with Löwdin's projections of the states", "program": "our DFT code", "known_error": "In our tests on 61 crystals, our DFT code and VASP agreed within 0.05 eV on a centre and 1 point on a share nine times in ten, but another choice of orbitals often changes a share by 10 to 60% of itself, and typically moves a centre by 0.1 eV, or by 0.3 for an early metal's d and 0.7 for a metal's p."}, "notes": ["Our DFT code projects the states on free atoms' orbitals, made orthogonal by Löwdin's method, and our own script averages over energy, so counts and shares are approximate.", "A shell's centre is the mean energy of the middle 80% of its filled states, over all its element's atoms, and its marks are the means around their 10% and 90% points. Its count includes its share of the bonds, so a formally empty shell has one too.", "Energies are from the Fermi level, and states are counted down to −12 eV, or −17 for Yb 5d, Ga 4s and Ga 4p. A shell may have gaps between its marks, so its centre is a mean and needn't be a level. Weight in a distant band can pull a mark far out, and the centre too.", "Densities of states are of both spins, and are converged to about 5%, except beside narrow peaks and in dips. Those at the Fermi level are averaged over about 0.1 eV, so beside a steep edge they take in its tail.", "The rest of the states lies in shells that aren't named, such as most elements' outer s, or in no orbital, as between the atoms. Most metals' empty p shells aren't projected on, so their neighbours' counts and shares take in part of that weight.", "The d shell of Yb is wide enough to take in part of the neighbours' states, so its weight in the filled states and at the Fermi level can be too high.", "These states are calculated without spin–orbit coupling, which would split Yb 4f.", "The remaining notes are on the crystal's structure and ground state.", "r²SCAN binds trivalent Yb too weakly, by about 0.6 eV for each Yb atom beyond its usual error, and divalent YbCl₂ by 0.4, in our tests against measurement. It also puts Yb's filled 4f levels too high, which narrows the gap of a compound of divalent Yb or closes it."], "caution": "The crystal's structure or ground state is in some doubt; see the notes after the results.", "values": {"filled_shells": {"Yb 5d": {"electrons_per_atom": 2.0, "centre_eV": -3.79, "lower_mark_eV": -8.4, "upper_mark_eV": -0.8}, "Yb 4f": {"electrons_per_atom": 13.7, "centre_eV": -0.47, "lower_mark_eV": -0.8, "upper_mark_eV": -0.2}, "Ni 3d": {"electrons_per_atom": 8.9, "centre_eV": -2.03, "lower_mark_eV": -3.4, "upper_mark_eV": -0.9}, "Ga 4s": {"electrons_per_atom": 1.1, "centre_eV": -7.22, "lower_mark_eV": -9.6, "upper_mark_eV": -3.0}, "Ga 4p": {"electrons_per_atom": 2.4, "centre_eV": -3.63, "lower_mark_eV": -7.1, "upper_mark_eV": -0.9}}, "states_at_the_fermi_level_per_eV_per_atom": 0.9, "mean_states_per_eV_per_atom_in_ranges_from_the_fermi_level": {"−1.5 to 0 eV": 2.6, "−0.3 to 0 eV": 2.23, "0 to 0.3 eV": 0.51, "0 to 1.5 eV": 0.47}, "shares_at_the_fermi_level_percent": {"Yb 4f": 65, "Ni 3d": 17, "Ga 4p": 9, "Yb 5d": 4, "Ga 4s": 1, "the rest": 4}, "states_at_the_fermi_level_per_eV_per_atom_of_its_element": {"Yb 5d": 0.19, "Yb 4f": 3.52, "Ni 3d": 0.3, "Ga 4s": 0.024, "Ga 4p": 0.25}}, "structure": {"cell": {"a": 8.888, "c": 3.841}, "sites": [["Yb", "1a", 0, 0, 0], ["Yb", "2d", "1/3", "2/3", 0.5], ["Ni", "3f", 0.5, 0, 0], ["Ni", "6l", 0.1791, 0.3582, 0], ["Ga", "6k", 0.32, 0, 0.5]], "relaxed_in": "r²SCAN", "starting_structure": "a calculated one from the Materials Project"}, "ground_state": {"method": "r²SCAN", "program": "our DFT code", "energy_above_hull_meV_per_atom": 0, "magnetic_order": "ferromagnetic", "kind_of_order_is_decided_in_this_method": false}, "notes_on_the_results": {"notes": ["Within 1.5 eV of the Fermi level the density of states, per eV and atom and averaged over about 0.1 eV, is highest (5.72) at −0.50 eV. It stays above half of that from −0.68 to −0.28 eV. Within 1.5 eV of the Fermi level it is lowest (0.26) at +1.45 eV.", "The remaining notes are on the crystal's structure and ground state.", "Two compounds that might be among its lowest competing phases, Yb₂Ni₁₄Ga₃ (structure by analogy, space group P6_3/mmc, with 38 atoms in its primitive cell) and Yb₂Ni₅Ga₅ (structure by analogy, space group Pm, with 36 atoms in its primitive cell), went uncalculated, so the energy above the hull may be too low.", "The magnetic order is undecided, since the lowest states are too close to rank with confidence. DFT often gives a metal weak moments that the real one lacks, so this one's may not be real.", "Spin–orbit coupling takes the ground state's density of states at the Fermi level from 0.90 to 1.47 per eV per atom. So large a change may come from a sharp peak, and is then unreliable."]}, "run_times": {"this_property": ["Our DFT code, r²SCAN single point with density of states (18 atoms, 225 k-points, 1,377-point k-mesh for the density of states, spin-polarised): 5.8 min on 16 vCPUs (AMD EPYC)."]}}